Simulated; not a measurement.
{"formula": "Ni2RhPt3", "space_group": "Cmmm", "property": "electric field gradients and quadrupole couplings", "method": {"name": "r²SCAN", "program": "our DFT code", "known_error": "These runs use our DFT code's usual PAW data, as the ground state did."}, "notes": ["The gradients are for atoms at rest. Vzz is the tensor's principal value of largest size. A coupling is the size of eQVzz/h, for the isotope's tabulated quadrupole moment Q (Stone, IAEA, INDC(NDS)-0833, 2021). A site's number counts its element's sites in the structure's order.", "Spin–orbit coupling is left out, which can move the gradients at and beside Pt. In our tests it moved some heavy elements' by next to nothing, and Bi's in Bi₂Se₃ by over half.", "The gradients are those of the magnetic state, whose order, uneven filling of the orbitals or slight distortion can give a site a gradient or an asymmetry that the structure's symmetry forbids. Where it makes a site's atoms differ, the largest is given. An NQR line leaves out the hyperfine field of that order, which would split it.", "The remaining notes are on the crystal's structure and ground state.", "The magnetic orders were compared without spin–orbit coupling, which is strong on Rh, and can change which is lowest.", "r²SCAN can give a metal moments that are too large, or that the real one lacks, and can choose the wrong order."], "caution": "Some of these results are doubtful; see the notes after them.", "structure": {"cell": {"a": 3.836, "b": 11.504, "c": 7.44}, "sites": [["Ni", "2a", 0, 0, 0], ["Ni", "2d", 0, 0, 0.5], ["Ni", "4i", 0, 0.3323, 0], ["Rh", "4j", 0, 0.3335, 0.5], ["Pt", "4l", 0, 0.5, 0.2408], ["Pt", "8n", 0, 0.1655, 0.2394]], "relaxed_in": "r²SCAN", "starting_structure": "a calculated one from the Alexandria database"}, "values": {"sites": {"Ni1": {"Vzz_1e21_V_per_m2": 3.12, "asymmetry": 0.8, "isotope": "61Ni", "quadrupole_coupling_size_MHz": 12.2, "highest_NQR_line_MHz": 6.71}, "Ni2": {"Vzz_1e21_V_per_m2": 3.0, "asymmetry": 0.17, "isotope": "61Ni", "quadrupole_coupling_size_MHz": 11.8, "highest_NQR_line_MHz": 5.91}, "Ni3": {"Vzz_1e21_V_per_m2": 3.96, "asymmetry": 0.47, "isotope": "61Ni", "quadrupole_coupling_size_MHz": 15.5, "highest_NQR_line_MHz": 8.03}, "Rh": {"Vzz_1e21_V_per_m2": -1.51, "asymmetry": 0.46}, "Pt1": {"Vzz_1e21_V_per_m2": -4.58, "asymmetry": 0.23, "Vzz_axis": "along b"}, "Pt2": {"Vzz_1e21_V_per_m2": -2.45, "asymmetry": 0.68, "Vzz_axis": "along a"}}}, "ground_state": {"method": "r²SCAN", "program": "our DFT code", "energy_above_hull_meV_per_atom": 17, "magnetic_order": "ferromagnetic"}, "notes_on_the_results": {"notes": ["At Pt1, a coarser mesh of k-points changes the gradient by 11%.", "At Pt2, a coarser mesh of k-points changes the gradient by 24%.", "By Löwdin's projections in our DFT code, Pt1's d orbitals hold 8.97 electrons, and dxy + dx²−y² − (dxz + dyz)/2 − dz² is +0.04, with z along the axis of Vzz; Pt2's d orbitals hold 8.97 electrons, and dxy + dx²−y² − (dxz + dyz)/2 − dz² is +0.04, with z along the axis of Vzz. These counts move charge from anions to cations, so they compare only between sites with like neighbours, and to about 0.03 electron. A positive imbalance makes Vzz more positive, but uneven p orbitals, which aren't counted, often outweigh it.", "The gradient at Pt1 and Pt2 is what is left of large parts that cancel.", "The gradient at Ni1, Ni2 and Ni3 is less sure than the known error says. In our repeats of gradients over 0.3 × 10²¹ V/m² that passed our other checks, our DFT code's and VASP's sizes differed by over a quarter at 17 of 48 sites of Ni, against 4% of the sites of most other elements.", "At Ni1, Ni2, Ni3 and Rh, a coarser mesh of k-points may change the gradient by up to a quarter, or by 0.04 × 10²¹ V/m² where it is small.", "We haven't compared a gradient at Pt1 and Pt2 with measurement, so the known error doesn't cover it."]}, "run_times": {"this_property": ["Our DFT code, r²SCAN single point with electric field gradients (12 atoms, 1,152 k-points, spin-polarised): 2.6 min on 16 vCPUs (Intel Xeon).", "Our DFT code, r²SCAN single point with electric field gradients on a coarser k-mesh as a check (12 atoms, 540 k-points, spin-polarised): 55 s on 16 vCPUs (Intel Xeon).", "Our DFT code, r²SCAN single point (12 atoms, 600 k-points, spin-polarised): 45 s on 16 vCPUs (AMD EPYC).", "Together these used 69 vCPU-minutes."]}}